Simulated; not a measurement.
{"formula": "MgMn3Br8", "space_group": "R-3m", "property": "Bader charges", "method": {"name": "r²SCAN+U+rVV10 (U = 1.7 eV on Mn), with Bader's analysis of the density", "program": "our DFT code", "known_error": "In our tests on over 100 crystals, our DFT code's and VASP's mean charges of an element differed by 0.01 e in the median, and by about 0.3 e at most, in perchlorates, where our DFT code's match a calculation with all the electrons."}, "notes": ["Sites are numbered by element in the order of the structure's list, and are given only where an element's atoms differ by 0.05 e or more.", "A Bader charge is not an oxidation state: in a salt it's usually smaller, and in an alloy it also counts how the atoms share the space.", "Our own script averages the atoms' charges, and gives any maximum of the density on a bond between two like atoms of a non-metal or metalloid to those atoms.", "The remaining notes are on the crystal's structure and ground state.", "In our tests on five chlorides and bromides, the gap in r²SCAN with a U was up to 1.5 eV too narrow.", "r²SCAN+U+rVV10 can choose the wrong magnetic order, or give one to a crystal that really has none."], "structure": {"cell": {"a": 7.707, "c": 18.805}, "sites": [["Mg", "3a", 0, 0, 0], ["Mn", "9e", 0.5, 0, 0], ["Br", "6c", 0, 0, 0.2526], ["Br", "18h", 0.1655, 0.8345, 0.0803]], "relaxed_in": "r²SCAN+U+rVV10 (U = 1.7 eV on Mn)", "starting_structure": "a calculated one from the Alexandria database"}, "values": {"mean_charges_e": {"Mg": 1.71, "Mn": 1.35, "Br": -0.72}, "charges_of_unlike_sites_e": {"Br1": -0.68, "Br2": -0.74}, "mean_basin_volumes_Å3": {"Mg": 5.9, "Mn": 12.1, "Br": 34.9}}, "ground_state": {"method": "r²SCAN+U+rVV10", "program": "our DFT code", "energy_above_hull_meV_per_atom": 0, "magnetic_order": "antiferromagnetic"}, "run_times": {"this_property": ["Our DFT code, r²SCAN+U+rVV10 single point with Bader charges (24 atoms, 64 k-points, spin-polarised): 47 s on 16 vCPUs (Intel Xeon)."]}}